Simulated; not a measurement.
{"formula": "MgAl2Se4", "space_group": "I-4", "property": "Seebeck coefficient against doping and temperature", "of": {"carriers": "electrons"}, "method": {"name": "Boltzmann equation at a constant relaxation time, on HSE06's bands with spin–orbit coupling, as our own script fitted them to its levels and r²SCAN's", "program": "The DFT code and BoltzTraP2 26.3.1", "known_error": "In our only tests with gaps over 1 eV in r²SCAN, on three oxides and TiCoSb, whose gaps reach 2.2 eV, it fell short of all 14 measured coefficients, typically by a third."}, "notes": ["BoltzTraP2 interpolated the bands from 329 k-points that symmetry leaves distinct, and misses further points near the edges by about 2 meV.", "Each mass is that of one parabolic band with as many electrons and the same conductivity or Seebeck coefficient.", "The values without an axis are for grains of all orientations side by side.", "While one sign of carrier conducts, the coefficient depends on how the relaxation time changes with energy, and not on its length. The second set of values has scattering in proportion to the density of states, which in doped crystals missed measurements by more, nearly always falling short, and sometimes had the wrong sign.", "Doping only moves the Fermi level in the static crystal's bands, which is crude at 10²¹ per cm³. Phonon drag and polarons are left out, and whether the crystal can be so doped or so heated isn't calculated.", "The remaining notes are on the crystal's structure and ground state.", "The gap in r²SCAN+rVV10 is typically 20 to 30% too narrow, by our tests."], "structure": {"cell": {"a": 5.733, "c": 10.701}, "sites": [["Mg", "2a", 0, 0, 0], ["Al", "2b", 0, 0, 0.5], ["Al", "2c", 0, 0.5, 0.25], ["Se", "8g", 0.2341, 0.2389, 0.6343]], "relaxed_in": "r²SCAN+rVV10", "starting_structure": "a calculated one from the Alexandria database"}, "values": {"net_doping_per_cm3": [1e+18, 1e+19, 1e+20, 1e+21], "seebeck_coefficient_microvolt_per_K": {"300 K": [-381, -196, -80, -31], "600 K": [-503, -311, -156, -60], "900 K": [-586, -390, -215, -87]}, "seebeck_coefficient_with_scattering_by_density_of_states_microvolt_per_K": {"300 K": [-326, -138, -20, -15], "600 K": [-416, -223, -67, -27], "900 K": [-481, -285, -114, -37]}, "seebeck_coefficient_by_axis_microvolt_per_K": {"a": {"300 K": [-374, -188, -75, -30], "600 K": [-492, -300, -148, -60], "900 K": [-575, -380, -207, -89]}, "c": {"300 K": [-411, -227, -92, -32], "600 K": [-537, -342, -176, -60], "900 K": [-612, -416, -233, -83]}}, "conductivity_over_relaxation_time_1e18_per_ohm_m_s": {"300 K": [0.089, 0.87, 7.9, 63], "600 K": [0.082, 0.81, 7.5, 61], "900 K": [0.075, 0.75, 7.1, 60]}, "conductivity_over_relaxation_time_by_axis_1e18_per_ohm_m_s": {"a": {"300 K": [0.11, 1.0, 8.4, 59], "600 K": [0.092, 0.9, 7.9, 59], "900 K": [0.08, 0.79, 7.3, 57]}, "c": {"300 K": [0.051, 0.54, 6.8, 69], "600 K": [0.061, 0.63, 6.8, 67], "900 K": [0.066, 0.66, 6.8, 64]}}, "fermi_level_above_the_conduction_band_bottom_eV": {"300 K": [-0.05, 0.02, 0.16, 0.44], "600 K": [-0.16, -0.04, 0.13, 0.44], "900 K": [-0.31, -0.12, 0.08, 0.42]}, "conductivity_mass_in_electron_masses": {"300 K": [0.32, 0.33, 0.36, 0.45], "600 K": [0.35, 0.35, 0.37, 0.46], "900 K": [0.38, 0.38, 0.4, 0.47]}, "seebeck_mass_in_electron_masses": {"300 K": [0.42, 0.43, 0.6, 1.0], "600 K": [0.54, 0.55, 0.7, 1.0], "900 K": [0.68, 0.69, 0.79, 1.0]}, "highest_power_factor_over_relaxation_time_1e10_W_per_m_K2_s": {"300 K": 7.6, "600 K": 26, "900 K": 48}, "doping_at_that_power_factor_per_cm3": {"300 K": 4e+20, "600 K": 5e+20, "900 K": 6e+20}, "seebeck_coefficient_at_that_power_factor_microvolt_per_K": {"300 K": -54, "600 K": -91, "900 K": -116}, "with_a_coefficient_of_at_least_100_microvolt_per_K": {"highest_power_factor_over_relaxation_time_1e10_W_per_m_K2_s": {"300 K": 4.5, "600 K": 25}, "doping_at_that_power_factor_per_cm3": {"300 K": 5e+19, "600 K": 4e+20}, "seebeck_coefficient_at_that_power_factor_microvolt_per_K": {"300 K": -100, "600 K": -100}}, "gap_of_these_bands_eV": 3.65}, "ground_state": {"method": "r²SCAN+rVV10", "program": "dft", "energy_above_hull_meV_per_atom": 0, "magnetic_order": "none"}, "notes_on_the_results": {"notes": ["The bands are r²SCAN's, corrected by a fit to HSE06's own levels at 49 k-points. Near the edges the fit misses a point that is left out of it by about 8 meV, on average.", "The bands have a gap of 3.65 eV, against a gap of 3.29 eV in r²SCAN with spin–orbit coupling.", "Within 0.3 eV of their bottom, the conduction bands have minima at Γ (one valley), at Γ (one valley, 0.06 eV higher) and at the zone-boundary point k = (0, 0, 1) (one valley, shared by 2 bands, 0.18 eV higher). Here k is in the reciprocal axes of the conventional cell. Valleys with a barrier of under 15 meV between them count as one.", "The highest power factor is sought among the dopings of 10¹⁷ to 10²¹ per cm³ that give the coefficient the carriers' own sign, and leave the Fermi level within 0.5 eV of the gap. At 300 and 600 K its coefficient is under 100 μV/K in size, so the carriers' own conduction of heat would leave a poor thermoelectric."]}, "run_times": {"this_property": ["r²SCAN single point, 2 runs (7 atoms): 10 s (4×4×4 k-mesh) and 12 s (245 k-points) on 4 vCPUs (AMD EPYC).", "r²SCAN single point with band energies, 3 runs (7 atoms, 4×4×4 k-mesh): from 10 s (bands at 6 k-points) to 18 s (bands at 62 k-points) on 4 vCPUs (AMD EPYC), summing to 41 s.", "r²SCAN+SOC single point with band energies, 4 runs (7 atoms, 4×4×4 k-mesh): from 18 s (bands at 39 k-points) to 63 s (bands at 139 k-points) on 16 vCPUs (Intel Xeon), summing to 2.3 min.", "r²SCAN+SOC single point with band energies, 4 runs (7 atoms, 4×4×4 k-mesh): from 14 s (bands at 4 k-points) to 23 s (bands at 13 k-points) on 4 vCPUs (Intel Xeon), summing to 70 s.", "Gaussian-process model of a hybrid's correction to the bands, 3 runs: 2 to 3 s each on 4 vCPUs (AMD EPYC), summing to 8 s.", "HSE06+SOC single point with band energies, 2 runs (7 atoms, 3×3×3 k-mesh, light settings): 2.1 min (bands at 24 k-points) and 2.3 min (bands at 19 k-points) on 16 vCPUs (Intel Xeon).", "BoltzTraP2, band interpolation and Boltzmann transport (7 atoms, 18 bands, 329 irreducible k-points): 26 s on 4 vCPUs (AMD EPYC).", "BoltzTraP2, band interpolation and search for valleys (7 atoms, 18 bands, 329 irreducible k-points): 19 s on 4 vCPUs (AMD EPYC).", "Together these used 2.0 vCPU-hours."]}}